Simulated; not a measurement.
{"formula": "K3PaGe2O8", "space_group": "P-3m1", "property": "Bader charges", "method": {"name": "r²SCAN, with Bader's analysis of the density", "program": "our DFT code", "known_error": "In our tests on over 100 crystals, our DFT code's and VASP's mean charges of an element differed by 0.01 e in the median, and by about 0.3 e at most, in perchlorates, where our DFT code's match a calculation with all the electrons."}, "notes": ["A Bader charge is not an oxidation state: in a salt it's usually smaller, and in an alloy it also counts how the atoms share the space.", "Our own script averages the atoms' charges, and gives any maximum of the density on a bond between two like atoms of a non-metal or metalloid to those atoms.", "The values leave out spin–orbit coupling.", "The remaining notes are on the crystal's structure and ground state.", "Few compounds of Pa have been made, so a missing competing phase is likelier than usual.", "Where empty 5f levels set the gap, that in r²SCAN can be far narrower than a hybrid functional's, and we haven't tested it against measurement."], "values": {"mean_charges_e": {"K": 0.86, "Pa": 3.02, "Ge": 2.41, "O": -1.3}, "mean_basin_volumes_Å3": {"K": 19.4, "Pa": 15.4, "Ge": 8.4, "O": 17.1}}, "structure": {"cell": {"a": 5.866, "c": 7.638}, "sites": [["K", "1a", 0, 0, 0], ["K", "2d", "1/3", "2/3", 0.3056], ["Pa", "1b", 0, 0, 0.5], ["Ge", "2d", "1/3", "2/3", 0.7652], ["O", "2d", "1/3", "2/3", 0.9844], ["O", "6i", 0.1739, 0.8261, 0.6641]], "relaxed_in": "r²SCAN", "starting_structure": "a calculated one from the Alexandria database"}, "ground_state": {"method": "r²SCAN", "program": "our DFT code", "energy_above_hull_meV_per_atom": 42, "magnetic_order": "none"}, "run_times": {"this_property": ["Our DFT code, r²SCAN single point with Bader charges (14 atoms, 240 k-points): 18 s on 4 vCPUs (Intel Xeon)."]}}